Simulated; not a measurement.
{"formula": "Ba3Sc2TeO9", "space_group": "P6_3mc", "property": "Pockels effect", "method": {"name": "r²SCAN perturbation theory for χ⁽²⁾, the Raman tensors, the Born charges and the vibrations at Γ, in a clamped cell at 0 K and at low optical frequency", "program": "The DFT code, with our own scripts for combining those by Veithen, Gonze and Ghosez's formula", "known_error": "In our tests on ten bulk crystals with gaps over 1.5 eV in r²SCAN, a main entry was typically 16% from the measured one and 0.6 to 1.3 times it, but three or four times off against films of AlN and GaN, and other entries were rougher."}, "notes": ["r is in Voigt's notation, with x along a and z along c. Symmetry gives the entries that aren't listed, and all change sign in the inverted crystal.", "Each largest value is over all polarisations of the light and directions of the field. The field's sense, which isn't given, is the one that makes r positive, and its parts' signs follow that.", "A field E changes the refractive index n by −n³rE/2.", "The values leave out spin–orbit coupling.", "The remaining notes are on the crystal's structure and ground state.", "The gap in r²SCAN is typically 20 to 30% too narrow, by our tests."], "structure": {"cell": {"a": 5.89, "c": 14.598}, "sites": [["Ba", "2a", 0, 0, 0], ["Ba", "2b", "1/3", "2/3", 0.1515], ["Ba", "2b", "1/3", "2/3", 0.836], ["Sc", "2a", 0, 0, 0.2405], ["Sc", "2b", "1/3", "2/3", 0.5986], ["Te", "2b", "1/3", "2/3", 0.4018], ["O", "6c", 0.1631, 0.8369, 0.6629], ["O", "6c", 0.1765, 0.8235, 0.3286], ["O", "6c", 0.4838, 0.5162, 0.4839]], "relaxed_in": "r²SCAN", "starting_structure": "a guess, made by putting other elements into another crystal's structure, and relaxing or resizing it with learned potentials"}, "values": {"largest_r_pm_per_V": 1.1, "largest_n3r_pm_per_V": 8.77, "largest_n3r_over_the_permittivity_along_the_field_pm_per_V": 0.38, "of_the_largest_r": {"light_polarised": "at θ = 90° from z, at any φ", "field": "along c", "electrons_part_pm_per_V": 0.16, "ions_part_pm_per_V": 0.95, "clamped_permittivity_along_the_field": 22.9, "vibrations_that_give_most": [{"frequency_cm-1": 76, "part_pm_per_V": 1.26, "kinetic_energy": "87% on Ba"}, {"frequency_cm-1": 698, "part_pm_per_V": -0.36, "kinetic_energy": "98% on O"}, {"frequency_cm-1": 101, "part_pm_per_V": 0.28, "kinetic_energy": "58% on Ba, 20% on O and 18% on Te"}]}, "r_pm_per_V": {"r13": 1.1, "r51": -0.72, "r33": -0.12}, "electrons_parts_pm_per_V": {"r13": 0.16, "r51": 0.16, "r33": 0.09}, "ions_parts_pm_per_V": {"r13": 0.95, "r51": -0.88, "r33": -0.21}, "refractive_indices_for_light_polarised": {"across c": 1.996, "along c": 1.984}}, "ground_state": {"method": "r²SCAN", "program": "dft", "energy_above_hull_meV_per_atom": 0, "magnetic_order": "none"}, "notes_on_the_results": {"notes": ["The electrons' response keeps r²SCAN's own gap, which is about 4.0 eV on its k-mesh, though a mesh can miss the band edges. The cell is clamped, as above its acoustic resonances, so the part that a piezoelectric strain adds is left out.", "The product n³r is largest for about the same light and field as r.", "The ratio of n³r to the clamped permittivity along the field is largest for about the same light and field as r."]}, "run_times": {"this_property": ["r²SCAN DFPT Raman tensors and χ⁽²⁾ with their ground state (30 atoms, 18 k-points, 50-point k-mesh for the density and further k-points of its own for the field's response): 6.7 min on 16 vCPUs (Intel Xeon).", "r²SCAN DFPT Γ-point phonons, permittivity and Born charges with their ground state (30 atoms, 32 k-points, further k-points of its own for the field's response): 1.8 min on 16 vCPUs (AMD EPYC).", "Together these used 2.3 vCPU-hours."]}}